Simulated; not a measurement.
{"formula": "Ba2Ag5Al3", "space_group": "Ibam", "property": "orbital make-up of the electronic states", "method": {"name": "r²SCAN, with Löwdin's projections of the states", "program": "our DFT code", "known_error": "In our tests on 61 crystals, our DFT code and VASP agreed within 0.05 eV on a centre and 1 point on a share nine times in ten, but another choice of orbitals often changes a share by 10 to 60% of itself, and typically moves a centre by 0.1 eV, or by 0.3 for an early metal's d and 0.7 for a metal's p."}, "notes": ["Our DFT code projects the states on free atoms' orbitals, made orthogonal by Löwdin's method, and our own script averages over energy, so counts and shares are approximate.", "A shell's centre is the mean energy of the middle 80% of its filled states, over all its element's atoms, and its marks are the means around their 10% and 90% points. Its count includes its share of the bonds, so a formally empty shell has one too.", "Energies are from the Fermi level, and states are counted down to −12 eV, or −17 for Ba 5p and Al 3p. A shell may have gaps between its marks, so its centre is a mean and needn't be a level. Weight in a distant band can pull a mark far out, and the centre too.", "Densities of states are of both spins, and are converged to about 5%, except beside narrow peaks and in dips. Those at the Fermi level are averaged over about 0.1 eV, so beside a steep edge they take in its tail.", "The rest of the states lies in shells that aren't named, such as most elements' outer s, or in no orbital, as between the atoms. Most metals' empty p shells aren't projected on, so their neighbours' counts and shares take in part of that weight.", "The empty d shell of Ba is projected on for the shares, and not for the counts.", "The d shell of Ba is wide enough to take in part of the neighbours' states, so its weight at the Fermi level can be too high.", "These states are calculated without spin–orbit coupling, which would split Ba 5p."], "structure": {"cell": {"a": 11.085, "b": 13.032, "c": 6.598}, "sites": [["Ba", "8j", 0.2327, 0.1326, 0], ["Ag", "4a", 0, 0, 0.25], ["Ag", "8g", 0, 0.276, 0.25], ["Ag", "8j", 0.1561, 0.3978, 0], ["Al", "4b", 0.5, 0, 0.25], ["Al", "8j", 0.1, 0.8639, 0]], "relaxed_in": "r²SCAN", "starting_structure": "a calculated one from the Alexandria database"}, "values": {"filled_shells": {"Ba 5p": {"electrons_per_atom": 6.0, "centre_eV": -13.74, "lower_mark_eV": -13.9, "upper_mark_eV": -13.2}, "Ag 4d": {"electrons_per_atom": 9.8, "centre_eV": -5.18, "lower_mark_eV": -5.9, "upper_mark_eV": -4.3}, "Al 3p": {"electrons_per_atom": 2.7, "centre_eV": -2.28, "lower_mark_eV": -5.9, "upper_mark_eV": -0.3}}, "states_at_the_fermi_level_per_eV_per_atom": 0.49, "mean_states_per_eV_per_atom_in_ranges_from_the_fermi_level": {"−1.5 to 0 eV": 0.39, "−0.3 to 0 eV": 0.52, "0 to 0.3 eV": 0.55, "0 to 1.5 eV": 0.49}, "shares_at_the_fermi_level_percent": {"Al 3p": 50, "Ba 5d": 25, "Ag 4d": 6, "the rest": 19}, "states_at_the_fermi_level_per_eV_per_atom_of_its_element": {"Ba 5d": 0.62, "Ag 4d": 0.057, "Al 3p": 0.82}}, "ground_state": {"method": "r²SCAN", "program": "our DFT code", "energy_above_hull_meV_per_atom": 98, "magnetic_order": "none"}, "notes_on_the_results": {"notes": ["Within 1.5 eV of the Fermi level the density of states, per eV and atom and averaged over about 0.1 eV, is highest (0.65) at +0.35 eV. It stays above half of that from −1.18 to +1.38 eV. Within 1.5 eV of the Fermi level it is lowest (0.23) at −1.45 eV."]}, "run_times": {"this_property": ["Our DFT code, r²SCAN single point with density of states, 2 runs (20 atoms, 6×6×6 k-mesh, 12×12×12 k-mesh for the density of states): 3.4 to 3.5 min each on 16 vCPUs (Intel Xeon).", "Of these, the runs added for the analysis of the shells (methods run: r²SCAN) used 54 vCPU-minutes.", "Of these, the runs added for the analysis of the Fermi level (methods run: r²SCAN) used 57 vCPU-minutes.", "A calculation may also rest on runs that weren't added for it."]}}